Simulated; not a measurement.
{"material": "amorphous SiO₂/largely crystalline HfO₂ with an oxide layer of 50% Li and 50% U", "family": "dipole layers between amorphous silica and largely crystalline hafnia", "design": {"dopant": "Li", "codopant": "U", "share": 50}, "added_cations_1e14_per_cm2": {"Li": 3.63, "U": 3.63}, "method": "Learned potentials made this structure. NEP89 quenched the two films, and PET-MAD relaxed them, and then, with every mass set to 25 u, melted the middle of the stack at 5000 K, held it at 3200 K for 4.5 ps, cooled it to 1400 K in 9 ps and then to 100 K, and relaxed it. r²SCAN at 500 eV (PAW, Γ point, dipole correction) then relaxed it for up to 12 steps, towards 0.12 eV/Å. Atoms tagged 0 stayed where the potentials put them, and those tagged 2 moved as one body. The undoped stacks' and crystalline oxides' values were calculated beforehand in the DFT code, with the same PAW files. A threshold shift is the vacuum step of a blank, which is the same stack with a layer of HfO₂, less this stack's.", "check_against_measurements": "This method missed its check: for six elements, differences between mean shifts were 0.32 V off, where 0.25 was allowed and predicting no change gives 0.44. That supports a large change's direction, and not its size. The other quantities are unchecked. No measured shift was compared for Li. No measured shift was compared for U.", "limits": "There is no silicon channel, gate metal or fixed charge, and the layer was put at the interface by hand. The potentials have no explicit long-range electrostatics. PET-MAD's energies favour large dipoles more than r²SCAN's do, so it probably exaggerates differences between layers. The slab's free faces can set its gap. The melt's height is fixed by an assumed volume for each oxide, which the added thickness mostly repeats.", "note": "This is one small glass. Its step scatters from glass to glass by 0.6 to 1.2 V, depending on the layer, so only the mean of many is a prediction. A state's shares are as the DFT code divides it among the atoms, and another division would give other shares.", "zero_of_the_shifts": "The blank only adds HfO₂ to HfO₂, which should shift nothing, yet its vacuum step lies 0.26 ± 0.05 V from that of the stack with no layer, for an unknown cause. So the zero of these shifts is unsure by about that much, and those from the blank were mostly more negative than the measured ones.", "threshold_shift_of_all_cells_V": {"mean": -0.603, "standard_error": 0.077, "cells": 122, "mean_from_the_stack_with_no_layer": -0.338}, "r2SCAN": {"vacuum_step_hafnia_less_silica_eV": -0.079, "slab_gap_eV": 1.197, "highest_filled_state_shares": {"Si": 0.0, "O": 0.95, "Hf": 0.05, "Li": 0.0, "U": 0.0}, "lowest_empty_state_shares": {"Si": 0.0, "O": 0.1, "Hf": 0.0, "Li": 0.0, "U": 0.9}, "threshold_shift_V": -1.188, "largest_force_left_eV_per_angstrom": 1.009, "dopants": {"Li": {"effective_coordination_number": 3.27, "oxygen_bond_angstrom": 2.041, "share_of_its_oxygens_on_Si": 0.43, "share_of_its_oxygens_on_Hf": 0.79}, "U": {"effective_coordination_number": 4.41, "oxygen_bond_angstrom": 2.011, "share_of_its_oxygens_on_Si": 0.2, "share_of_its_oxygens_on_Hf": 0.75}}, "Si_O_Si_bridges": 43, "oxygens_on_one_Si": 10, "O_O_bonds": 0}, "structure_from_the_learned_potentials": {"cell_angstrom": [10.5, 10.5, 29.0], "elements": "Si O Si O O O O O O Si O O Si O O O Si O O O Si O O O Si O O O O O Si O Si Si Si Si Si Si O O O O O Si Si O O O Si O O Si O Si Si O O Si O Si O O O O Si O O O O O Si O O O O Hf O O O O Hf O O Hf O Hf Hf O O O O O Hf O Hf O Hf O Hf Hf Hf O Hf O Hf O Hf O Hf O O Hf O O Hf O Hf O O O O O O Hf Hf Hf Hf O O O O Hf O O O O O O O O O Hf O O O O Li O O O U O Li O O U U O Li O O O O U O Li", "tags": "1101011001111011100000001111101011110001110010010010100110011011100100011222211212221212111121121112121222112221121122111211122112222222111122121111111111111111111111", "positions_angstrom": [[2.708, 2.309, 15.681], [9.761, 3.693, 14.417], [9.562, 9.841, 6.488], [0.486, 6.208, 10.736], [8.583, 8.67, 5.88], [4.382, 9.252, 17.355], [3.602, 1.881, 11.269], [3.155, 3.699, 8.043], [9.185, 4.072, 5.783], [3.43, 4.267, 13.199], [2.414, 0.136, 10.003], [1.113, 1.71, 11.92], [7.471, 7.301, 9.634], [2.905, 9.26, 7.775], [4.337, 8.643, 9.754], [5.607, 3.195, 9.935], [2.831, 9.219, 9.364], [1.441, 1.63, 7.478], [7.373, 2.01, 5.962], [2.531, 6.176, 7.493], [7.741, 3.559, 6.414], [5.068, 5.57, 7.772], [2.299, 7.861, 5.552], [6.284, 1.317, 8.234], [2.448, 0.778, 11.507], [1.464, 3.028, 9.787], [7.591, 8.607, 10.636], [4.8, 3.796, 12.4], [6.057, 1.32, 11.674], [8.574, 0.166, 7.504], [8.62, 9.1, 11.842], [7.752, 3.458, 8.07], [4.578, 7.095, 10.386], [6.89, 2.581, 9.123], [5.025, 2.582, 11.347], [7.709, 1.577, 11.723], [7.122, 0.737, 6.977], [2.515, 6.272, 5.875], [0.587, 4.054, 7.498], [4.504, 7.472, 11.934], [8.039, 2.5, 12.956], [3.605, 5.897, 9.839], [2.121, 0.061, 5.574], [1.067, 1.28, 5.91], [9.595, 5.508, 11.181], [4.037, 5.784, 5.398], [10.129, 0.573, 5.575], [1.78, 8.173, 9.949], [3.575, 5.255, 8.327], [0.416, 9.106, 6.999], [9.195, 5.924, 12.665], [7.108, 8.424, 6.578], [10.061, 3.923, 11.235], [5.492, 5.781, 6.212], [1.964, 9.177, 6.449], [10.114, 8.652, 11.42], [6.057, 6.64, 9.988], [1.657, 3.068, 8.215], [7.347, 8.009, 8.138], [1.05, 3.274, 11.317], [8.549, 6.132, 10.023], [6.373, 9.893, 6.419], [3.613, 5.748, 13.828], [2.104, 4.131, 12.223], [0.893, 7.685, 11.196], [0.985, 2.749, 5.2], [1.237, 5.369, 5.327], [7.982, 2.187, 10.238], [6.233, 7.219, 5.946], [6.572, 4.59, 5.886], [0.334, 4.105, 5.898], [1.733, 7.596, 12.581], [0.979, 4.234, 18.881], [2.346, 8.131, 21.979], [0.584, 3.197, 23.794], [4.095, 7.017, 22.266], [5.841, 5.61, 21.78], [3.278, 3.347, 14.523], [7.843, 7.283, 16.394], [7.6, 0.39, 23.731], [7.568, 2.862, 14.888], [4.091, 3.201, 23.792], [0.59, 0.388, 23.737], [4.089, 1.766, 22.268], [8.718, 2.13, 16.357], [0.595, 7.014, 22.272], [10.332, 0.898, 16.49], [7.587, 3.2, 23.79], [8.523, 6.874, 18.873], [6.581, 3.57, 16.918], [0.862, 1.822, 20.199], [3.931, 7.011, 20.098], [9.338, 4.35, 23.367], [2.825, 6.468, 17.813], [7.985, 8.631, 18.138], [2.334, 0.354, 21.782], [9.674, 5.301, 19.21], [9.454, 5.107, 17.069], [3.1, 5.854, 15.891], [2.337, 4.349, 23.368], [4.626, 7.522, 18.232], [5.839, 2.882, 21.972], [7.669, 2.34, 18.261], [4.088, 5.641, 23.734], [0.585, 1.764, 22.265], [4.102, 8.449, 23.794], [8.714, 8.995, 15.148], [7.206, 9.642, 16.296], [5.84, 4.351, 23.362], [7.595, 8.45, 23.792], [5.846, 8.134, 21.971], [5.323, 0.055, 16.077], [0.567, 6.516, 20.128], [9.338, 5.61, 21.787], [2.367, 5.698, 19.661], [6.069, 6.023, 18.675], [9.348, 9.602, 23.363], [9.349, 8.132, 21.979], [6.18, 8.871, 19.102], [8.757, 9.516, 19.68], [1.205, 9.103, 19.768], [0.6, 8.447, 23.8], [3.596, 1.002, 15.75], [5.647, 0.301, 19.637], [2.413, 2.503, 19.042], [7.591, 1.766, 22.261], [5.848, 9.599, 23.362], [8.532, 0.206, 11.744], [6.047, 1.066, 17.822], [5.843, 0.357, 21.78], [7.586, 5.642, 23.739], [7.595, 7.017, 22.267], [4.092, 0.39, 23.736], [2.336, 2.878, 21.982], [9.344, 0.357, 21.776], [2.332, 5.606, 21.784], [1.152, 1.951, 15.333], [3.537, 4.078, 19.653], [3.981, 1.384, 19.932], [2.735, 3.208, 17.052], [0.589, 5.639, 23.744], [2.347, 9.599, 23.368], [7.19, 1.536, 20.07], [9.338, 2.884, 21.974], [6.219, 1.519, 14.938], [5.053, 6.362, 16.432], [0.147, 1.518, 13.7], [8.105, 8.659, 13.278], [1.266, 5.188, 15.531], [1.383, 0.915, 17.879], [3.412, 8.252, 13.565], [9.805, 0.08, 14.707], [5.343, 4.812, 20.094], [9.704, 9.501, 17.146], [10.051, 7.386, 14.974], [0.054, 10.437, 19.453], [7.084, 5.53, 17.025], [4.878, 9.145, 14.411], [5.869, 9.785, 10.594], [2.634, 7.709, 15.313], [8.082, 4.061, 19.142], [7.564, 4.957, 15.026], [2.767, 10.167, 12.595], [9.822, 5.514, 14.764], [9.419, 1.318, 18.522], [0.819, 4.094, 16.986]]}, "structure_after_r2SCAN": {"cell_angstrom": [10.5, 10.5, 29.0], "elements": "Si O Si O O O O O O Si O O Si O O O Si O O O Si O O O Si O O O O O Si O Si Si Si Si Si Si O O O O O Si Si O O O Si O O Si O Si Si O O Si O Si O O O O Si O O O O O Si O O O O Hf O O O O Hf O O Hf O Hf Hf O O O O O Hf O Hf O Hf O Hf Hf Hf O Hf O Hf O Hf O Hf O O Hf O O Hf O Hf O O O O O O Hf Hf Hf Hf O O O O Hf O O O O O O O O O Hf O O O O Li O O O U O Li O O U U O Li O O O O U O Li", "tags": "1101011001111011100000001111101011110001110010010010100110011011100100011222211212221212111121121112121222112221121122111211122112222222111122121111111111111111111111", "positions_angstrom": [[2.444, 2.194, 15.6], [9.578, 3.703, 14.39], [9.562, 9.841, 6.488], [0.358, 6.172, 10.668], [8.583, 8.67, 5.88], [4.348, 9.354, 17.668], [3.563, 1.782, 11.296], [3.155, 3.699, 8.043], [9.185, 4.072, 5.783], [3.336, 4.177, 13.127], [2.312, 0.083, 9.994], [1.067, 1.625, 11.905], [7.458, 7.261, 9.596], [2.905, 9.26, 7.775], [4.193, 8.575, 9.809], [5.568, 3.136, 9.955], [2.743, 9.168, 9.363], [1.441, 1.63, 7.478], [7.373, 2.01, 5.962], [2.531, 6.176, 7.493], [7.741, 3.559, 6.414], [5.068, 5.57, 7.772], [2.299, 7.861, 5.552], [6.284, 1.317, 8.234], [2.403, 0.675, 11.5], [1.449, 2.977, 9.777], [7.744, 8.512, 10.581], [4.723, 3.691, 12.41], [6.028, 1.254, 11.727], [8.574, 0.166, 7.504], [8.601, 9.089, 11.827], [7.752, 3.458, 8.07], [4.545, 7.094, 10.417], [6.868, 2.569, 9.116], [4.988, 2.48, 11.343], [7.678, 1.532, 11.706], [7.122, 0.737, 6.977], [2.515, 6.272, 5.875], [0.587, 4.054, 7.498], [4.561, 7.499, 11.999], [7.948, 2.479, 12.944], [3.601, 5.859, 9.866], [2.121, 0.061, 5.574], [1.067, 1.28, 5.91], [9.481, 5.421, 11.06], [4.037, 5.784, 5.398], [10.129, 0.573, 5.575], [1.615, 8.155, 9.887], [3.575, 5.255, 8.327], [0.416, 9.106, 6.999], [8.986, 5.847, 12.516], [7.108, 8.424, 6.578], [10.0, 3.851, 11.186], [5.492, 5.781, 6.212], [1.964, 9.177, 6.449], [10.14, 8.627, 11.628], [6.025, 6.674, 10.007], [1.657, 3.068, 8.215], [7.347, 8.009, 8.138], [0.97, 3.176, 11.286], [8.464, 5.99, 9.868], [6.373, 9.893, 6.419], [3.507, 5.628, 13.81], [2.018, 4.055, 12.182], [0.821, 7.617, 11.173], [0.985, 2.749, 5.2], [1.237, 5.369, 5.327], [7.945, 2.172, 10.24], [6.233, 7.219, 5.946], [6.572, 4.59, 5.886], [0.334, 4.105, 5.898], [1.732, 7.397, 12.499], [0.565, 4.138, 18.738], [1.816, 7.892, 21.746], [0.053, 2.958, 23.561], [3.565, 6.778, 22.033], [5.311, 5.372, 21.547], [3.082, 3.326, 14.519], [7.51, 7.325, 16.387], [7.069, 0.152, 23.498], [7.446, 2.831, 14.866], [3.561, 2.962, 23.559], [0.06, 0.149, 23.504], [3.559, 1.527, 22.034], [8.615, 2.168, 16.338], [0.065, 6.775, 22.039], [10.038, 0.72, 16.431], [7.057, 2.961, 23.557], [8.13, 6.651, 18.743], [6.43, 3.528, 16.822], [0.425, 1.617, 19.931], [3.526, 6.914, 19.89], [8.808, 4.111, 23.134], [2.59, 6.254, 17.609], [8.006, 8.575, 18.138], [1.804, 0.115, 21.549], [9.253, 5.132, 19.279], [9.094, 5.089, 16.882], [2.922, 5.318, 15.86], [1.807, 4.11, 23.134], [4.303, 7.382, 18.096], [5.309, 2.643, 21.739], [7.496, 2.044, 18.202], [3.558, 5.402, 23.5], [0.055, 1.525, 22.032], [3.572, 8.21, 23.561], [8.413, 8.988, 15.073], [7.066, 9.713, 16.362], [5.31, 4.112, 23.128], [7.065, 8.211, 23.559], [5.316, 7.895, 21.738], [5.196, 0.064, 16.022], [0.165, 6.443, 19.941], [8.808, 5.371, 21.553], [1.947, 5.642, 19.445], [5.697, 5.947, 18.575], [8.818, 9.363, 23.13], [8.819, 7.893, 21.746], [6.312, 8.869, 19.105], [9.508, 8.787, 19.471], [1.66, 8.863, 18.891], [0.07, 8.208, 23.566], [3.413, 0.958, 15.712], [5.189, 0.085, 19.33], [2.061, 2.502, 18.91], [7.06, 1.527, 22.028], [5.318, 9.36, 23.129], [8.574, 0.202, 11.713], [5.683, 1.151, 17.682], [5.313, 0.118, 21.547], [7.056, 5.404, 23.506], [7.065, 6.778, 22.033], [3.562, 0.152, 23.502], [1.806, 2.639, 21.749], [8.814, 0.118, 21.543], [1.802, 5.367, 21.551], [0.933, 1.8, 15.211], [3.162, 4.036, 19.486], [3.469, 1.245, 19.732], [2.468, 3.282, 16.88], [0.059, 5.4, 23.511], [1.817, 9.36, 23.134], [6.79, 1.266, 19.897], [8.807, 2.645, 21.741], [6.097, 1.439, 14.889], [4.779, 6.267, 16.296], [-0.027, 1.314, 13.608], [7.76, 8.719, 13.154], [1.014, 5.242, 15.398], [1.217, 0.889, 17.7], [3.299, 8.054, 13.637], [9.376, 0.132, 14.581], [5.003, 4.555, 19.876], [9.638, 9.236, 16.778], [9.727, 7.394, 14.722], [0.445, 10.114, 19.331], [6.849, 5.487, 16.933], [4.793, 9.097, 14.376], [5.595, 9.349, 12.257], [2.537, 7.631, 15.288], [7.822, 3.787, 19.063], [7.319, 4.939, 14.884], [2.732, 10.041, 12.577], [9.54, 5.526, 14.639], [9.041, 0.652, 18.295], [0.31, 4.103, 16.849]]}, "run_times": ["melt and quench of 2 cells with the learned potential PET-MAD, 64 runs (166 atoms): 2,204 to 5,526 s each on 4 vCPUs (AMD EPYC, Intel Xeon).", "r²SCAN relaxation, 127 runs (166 atoms): 460 to 5,782 s each on 16 vCPUs (AMD EPYC, Intel Xeon).", "HSE06 single point, 4 runs (166 atoms): 668 to 1,312 s each on 16 vCPUs (AMD EPYC, Intel Xeon)."]}